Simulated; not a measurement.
{"formula": "Rb2SrOs2O7", "space_group": "I4/mmm", "property": "electric field gradients and quadrupole couplings", "method": {"name": "r²SCAN", "program": "dft", "known_error": "These runs use the DFT code's usual PAW data, as the ground state did."}, "notes": ["The gradients are for atoms at rest. Vzz is the tensor's principal value of largest size. A coupling is the size of eQVzz/h, for the isotope's tabulated quadrupole moment Q (Stone, IAEA, INDC(NDS)-0833, 2021). A site's number counts its element's sites in the structure's order.", "Spin–orbit coupling is left out, which can move the gradients at and beside Os. In our tests it moved some heavy elements' by next to nothing, and Bi's in Bi₂Se₃ by over half.", "We haven't compared a gradient at Os with measurement, so the known error doesn't cover it.", "The gradients are those of the magnetic state, whose order, uneven filling of the orbitals or slight distortion can give a site a gradient or an asymmetry that the structure's symmetry forbids. Where it makes a site's atoms differ, the largest is given. An NQR line leaves out the hyperfine field of that order, which would split it.", "The gradient at Os depends on how its open d shell is filled, which spin–orbit coupling, left out here, can change. In our tests on four salts of Fe with nearly degenerate d orbitals, the splittings were mostly 1.6 to 3 times too large.", "The remaining notes are on the crystal's structure and ground state.", "With spin–orbit coupling a gap in r²SCAN is usually too narrow, so it needn't be nearer the real one than the gap without.", "The magnetic orders were compared without spin–orbit coupling, which is strong on Os, and can change which is lowest.", "r²SCAN can choose the wrong magnetic order, or give one to a crystal that really has none."], "caution": "The crystal's structure or ground state is in some doubt; see the notes after the results.", "values": {"sites": {"Rb": {"Vzz_1e21_V_per_m2": 3.87, "asymmetry": 0.0, "isotope": "87Rb", "quadrupole_coupling_size_MHz": 12.5, "highest_NQR_line_MHz": 6.25}, "Sr": {"Vzz_1e21_V_per_m2": 0.68, "asymmetry": 0.0, "isotope": "87Sr", "quadrupole_coupling_size_MHz": 5.0, "highest_NQR_line_MHz": 0.833}, "Os": {"Vzz_1e21_V_per_m2": -21.9, "asymmetry": 0.0, "Vzz_axis": "along c (towards a neighbouring O)", "isotope": "189Os", "quadrupole_coupling_size_MHz": 456, "highest_NQR_line_MHz": 228}, "O1": {"Vzz_1e21_V_per_m2": 8.38, "asymmetry": 0.0, "isotope": "17O", "quadrupole_coupling_size_MHz": 5.18, "highest_NQR_line_MHz": 1.56}, "O2": {"Vzz_1e21_V_per_m2": 6.77, "asymmetry": 0.0, "isotope": "17O", "quadrupole_coupling_size_MHz": 4.19, "highest_NQR_line_MHz": 1.26}, "O3": {"Vzz_1e21_V_per_m2": 11.0, "asymmetry": 0.18, "isotope": "17O", "quadrupole_coupling_size_MHz": 6.8, "highest_NQR_line_MHz": 2.03}}}, "structure": {"cell": {"a": 3.92, "c": 22.241}, "sites": [["Rb", "4e", 0, 0, 0.1914], ["Sr", "2a", 0, 0, 0], ["Os", "4e", 0, 0, 0.4083], ["O", "2b", 0, 0, 0.5], ["O", "4e", 0, 0, 0.3246], ["O", "8g", 0, 0.5, 0.0854]], "relaxed_in": "r²SCAN", "starting_structure": "a calculated one from the Open Quantum Materials Database"}, "ground_state": {"method": "r²SCAN", "program": "dft", "energy_above_hull_meV_per_atom": 12, "magnetic_order": "antiferromagnetic"}, "notes_on_the_results": {"notes": ["By Löwdin's projections in the DFT code, Os's d orbitals hold 5.79 electrons, and dxy + dx²−y² − (dxz + dyz)/2 − dz² is −0.10, with z along the axis of Vzz. These counts move charge from anions to cations, so they compare only between sites with like neighbours, and to about 0.03 electron. A positive imbalance makes Vzz more positive, but uneven p orbitals, which aren't counted, often outweigh it.", "The remaining notes are on the crystal's structure and ground state.", "Without a U, the gap in r²SCAN of a compound with moments on an open d shell can be several times too narrow."]}, "run_times": {"this_property": ["r²SCAN single point with electric field gradients (24 atoms, 189 k-points, spin-polarised): 87 s on 4 vCPUs (Intel Xeon).", "r²SCAN single point (24 atoms, 189 k-points, spin-polarised): 73 s on 16 vCPUs (Intel Xeon).", "Together these used 25 vCPU-minutes."]}}